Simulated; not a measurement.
{"formula": "HfCoGa5", "space_group": "P4/mmm", "property": "orbital make-up of the electronic states", "method": {"name": "r²SCAN, with Löwdin's projections of the states", "program": "our DFT code", "known_error": "In our tests on 61 crystals, our DFT code and VASP agreed within 0.05 eV on a centre and 1 point on a share nine times in ten, but another choice of orbitals often changes a share by 10 to 60% of itself, and typically moves a centre by 0.1 eV, or by 0.3 for an early metal's d and 0.7 for a metal's p."}, "notes": ["Our DFT code projects the states on free atoms' orbitals, made orthogonal by Löwdin's method, and our own script averages over energy, so counts and shares are approximate.", "A shell's centre is the mean energy of the middle 80% of its filled states, over all its element's atoms, and its marks are the means around their 10% and 90% points. Its count includes its share of the bonds, so a formally empty shell has one too.", "Energies are from the Fermi level, and states are counted down to −12 eV, or −17 for Hf 5d, Ga 4s and Ga 4p. A shell may have gaps between its marks, so its centre is a mean and needn't be a level. Weight in a distant band can pull a mark far out, and the centre too.", "Densities of states are of both spins, and are converged to about 5%, except beside narrow peaks and in dips. Those at the Fermi level are averaged over about 0.1 eV, so beside a steep edge they take in its tail.", "The rest of the states lies in shells that aren't named, such as most elements' outer s, or in no orbital, as between the atoms. Most metals' empty p shells aren't projected on, so their neighbours' counts and shares take in part of that weight.", "These states are calculated without spin–orbit coupling, which would split Hf 5d."], "values": {"filled_shells": {"Hf 5d": {"electrons_per_atom": 3.3, "centre_eV": -3.33, "lower_mark_eV": -7.5, "upper_mark_eV": -0.8}, "Co 3d": {"electrons_per_atom": 8.0, "centre_eV": -2.06, "lower_mark_eV": -3.8, "upper_mark_eV": -0.9}, "Ga 4s": {"electrons_per_atom": 1.0, "centre_eV": -7.24, "lower_mark_eV": -10.7, "upper_mark_eV": -3.2}, "Ga 4p": {"electrons_per_atom": 2.1, "centre_eV": -4.43, "lower_mark_eV": -9.3, "upper_mark_eV": -1.2}}, "states_at_the_fermi_level_per_eV_per_atom": 0.32, "mean_states_per_eV_per_atom_in_ranges_from_the_fermi_level": {"−1.5 to 0 eV": 0.39, "−0.3 to 0 eV": 0.31, "0 to 0.3 eV": 0.35, "0 to 1.5 eV": 0.44}, "shares_at_the_fermi_level_percent": {"Ga 4p": 36, "Co 3d": 26, "Hf 5d": 23, "Ga 4s": 11, "the rest": 5}, "states_at_the_fermi_level_per_eV_per_atom_of_its_element": {"Hf 5d": 0.52, "Co 3d": 0.58, "Ga 4s": 0.05, "Ga 4p": 0.16}}, "structure": {"cell": {"a": 4.097, "c": 6.529}, "sites": [["Hf", "1a", 0, 0, 0], ["Co", "1b", 0, 0, 0.5], ["Ga", "1c", 0.5, 0.5, 0], ["Ga", "4i", 0, 0.5, 0.3035]], "relaxed_in": "r²SCAN", "starting_structure": "a calculated one from the Materials Project"}, "ground_state": {"method": "r²SCAN", "program": "our DFT code", "energy_above_hull_meV_per_atom": 0, "magnetic_order": "none"}, "notes_on_the_results": {"notes": ["Within 1.5 eV of the Fermi level the density of states, per eV and atom and averaged over about 0.1 eV, is highest (0.69) at the lower end of that range. Within 1.5 eV of the Fermi level it is lowest (0.28) at −0.30 eV."]}, "run_times": {"this_property": ["Our DFT code, r²SCAN single point with density of states (7 atoms, 486 k-points, 2,560-point k-mesh for the density of states): 41 s on 4 vCPUs (AMD EPYC)."]}}